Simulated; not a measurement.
{"step": "SiN(CH3)2* → N(CH3)2* + Si*", "face": "CsCl-type RuSi(110)", "about": "Part of a network of reactions for the thermal atomic layer deposition of RuSi on itself. The slab was cut from the crystal at rev-vdW-DF2's lattice (a = 2.931 Å), and is 6.3 Å thick, with its lowest 50% of atoms held and Ru and Si outermost. In rev-vdW-DF2 it had the lowest surface energy of 8 endings of 5 low-index faces that aren't polar, each in its smallest cell, at chemical potentials midway between those of the film's equilibria with its two neighbouring solids. In rev-vdW-DF2's tests of this slab with Cl, CO and an adatom, a finer k-mesh than the energies' moved an energy of adsorption by up to 0.03 eV (1.5%), a wider cell (where the site was the same) by 0.02 eV (1.1%), and more held layers by 0.04 eV (2.2%), where the percentages are of those energies' mean size. The film is taken to be this form of the crystal, though it may grow in another, or be amorphous.", "method": "Plane-wave PAW DFT in our DFT code. rev-vdW-DF2 made the structures and vibrations, from starts that learned potentials proposed, and r²SCAN+rVV10, optB88-vdW and RPBE are single points on those structures. optB88-vdW is close kin to rev-vdW-DF2, so their agreement shows little, and RPBE has no dispersion, so it binds large fragments too weakly. A star marks what is adsorbed. Each fragment is alone in its cell on a clean face, where a film that grows is crowded and rough. Energies are electronic, with no zero-point energy unless they say so. The slab is Ru32Si32, with its lowest 32 atoms held, in a cell of 0.97 nm² by 22.5 Å, with a dipole correction. Its k-mesh is 2×2 shifted for structures and 3×3 for energies, which are extrapolated from a Gaussian smearing of 0.2 eV. Each energy had a search for lower electronic states. rev-vdW-DF2's also tested for a magnet, and the other methods have spin only where it found one. Wavenumbers are with the slab held still, so by the reduced mass the stretch of a bond to one of its atoms is too low, by up to about half where that atom is much the lighter. Reactants and products are each at their lowest found, and apart, from runs that aren't among those timed here. Atoms count as bonded within 1.22 times the sum of their covalent radii plus 0.1 Å, and hollows of different stacking aren't told apart.", "search": "The learned potential PET-MAD began 18 scans and 40 guesses with the bonds half made, and refined the lowest, which it also tried at 24 other places. Another learned potential climbed from 32 copies of the lowest tops. DFT tried 3 of the lowest paths, and a lower one may exist. Moves between sites and conformers are taken to be faster than the step. One calculator jumped between all these structures, which is the likely cause of any warning on its trajectory's energy.", "known_errors": ["Against 15 barriers of small molecules on Ru, Rh, Ir and NiAl, derived from measurements (three are those of functionals that match molecular beams, one of them RPBE), the mean absolute error was 0.41 eV (46% of the mean size) in rev-vdW-DF2, 0.50 (55%) in r²SCAN+rVV10, 0.35 (39%) in optB88-vdW and 0.16 (18%) in RPBE. On average rev-vdW-DF2 put the 7 from the gas 0.56 eV (77%) too low, the 5 splittings on the surface 0.29 eV (31%) too low and the 3 recombinations 0.28 eV (22%) too high. In rev-vdW-DF2, 29 differences between them of over 0.2 eV (0.87 on average) were 58% off, and 86% had the right sign. So rev-vdW-DF2 missed our pass mark (0.2 eV and 25%, with differences under 50% off and 85% right in sign). RPBE met it. Trends between faces are barely tested. No measured case had a halogen, a precursor or a large ligand, or was on Mo or a silicide.", "A random 162 steps were searched again on PET-MAD alone, about three times as hard and from another seed. In rev-vdW-DF2 its top was over 0.1 eV lower (about 14% of a typical barrier) in 24, and that much higher in 11. Only 10 of the lower ones were converged saddles that lead to the products, and those were at most 0.5 eV lower.", "As a test of the program alone, VASP made r²SCAN+rVV10 single points on the same structures for 1099 steps of smaller fragments without spin. Its barriers differed from our DFT code's by a mean 0.004 eV (0.6% of their mean size), and by at most 0.03."], "outcome": "The top is a saddle that was converged on DFT's forces, with a negative curvature along its mode. DFT relaxations from its two sides gave the structures before and after it. Those could stop at 0.05 eV/Å, so either may be a shelf and no true minimum.", "top_above_the_reactants_eV": {"rev-vdW-DF2": 1.23, "r²SCAN+rVV10": 1.48, "optB88-vdW": 1.1, "RPBE": 1.55, "range": "0.45 eV, 34% of their mean size (0.38 eV without RPBE)"}, "reaction_energy_eV": {"rev-vdW-DF2": 1.07, "r²SCAN+rVV10": 1.25, "optB88-vdW": 1.01, "RPBE": 1.55, "range": "0.54 eV, 44% of their mean size (0.24 eV without RPBE)", "signs": "agree"}, "rates": {"about": "By transition-state theory, at kT/h over the highest in free energy of the top and the two sides, with no tunnelling, diffusion or count of equivalent paths. Where two fragments meet, a constant is per site, and is to be multiplied by both coverages. The adsorbate's atoms vibrate harmonically on a rigid slab, with imaginary modes and those under 50 cm⁻¹ raised to that, which understates the entropy of what is loosely bound.", "°C": [200, 300, 400], "forward": {"rev-vdW-DF2_zero_point_change_to_the_top_eV": -0.04, "rev-vdW-DF2_prefactor_over_the_top_at_300_°C_per_s": "1.0e+12", "log10_rate_constant_per_s": {"rev-vdW-DF2": [-0.7, 1.5, 3.1], "r²SCAN+rVV10": [-3.3, -0.6, 1.3], "optB88-vdW": [0.7, 2.7, 4.1], "RPBE": [-4.0, -1.2, 0.8], "range": [4.7, 3.9, 3.3], "range_without_RPBE": [4.0, 3.3, 2.8]}}, "backward": {"rev-vdW-DF2_zero_point_change_to_the_top_eV": -0.01, "rev-vdW-DF2_prefactor_over_the_top_at_300_°C_per_s": "7.2e+12", "log10_rate_constant_per_s": {"rev-vdW-DF2": [11.2, 11.5, 11.7], "r²SCAN+rVV10": [10.6, 11.0, 11.3], "optB88-vdW": [12.1, 12.2, 12.4], "RPBE": [13.0, 13.0, 13.0], "range": [2.4, 2.0, 1.7], "range_without_RPBE": [1.5, 1.2, 1.1]}}}, "in_rev-vdW-DF2": {"apart": {"SiN(CH3)2*": "Si to 2 Ru and 2 Si", "N(CH3)2*": "N to 1 Ru and 1 Si", "Si*": "Si to 2 Ru and 2 Si"}, "along_the_path": {"before": {"eV_against_the_top_on_the_structures_mesh": -0.12, "parting_N5–Si10_Å": 2.02, "bonded": "N to 1 Si; Si to 2 Ru and 2 Si"}, "top": {"eV_against_the_top_on_the_structures_mesh": 0.0, "parting_N5–Si10_Å": 2.65, "bonded": "N to 1 Si; Si to 2 Ru and 1 Si"}, "after": {"eV_against_the_top_on_the_structures_mesh": -0.16, "parting_N5–Si10_Å": 3.81, "bonded": "N to 1 Si; Si to 2 Ru and 2 Si"}}, "at_the_top": {"bonds_to_the_slab_Å": {"N5–Si(s)": [1.83], "Si10–Ru(s)": [2.33, 2.49], "Si10–Si(s)": [2.58]}, "own_bonds_Å": {"C1–N5": 1.47, "N5–C6": 1.46}, "bader_charge_e": -0.16, "bader_charges_e": {"C1": 0.31, "N5": -1.34, "C6": 0.32, "Si10": 0.49}, "work_function_eV": {"clean": 5.14, "with_it": 4.42}, "d_band_centre_of_the_bonded_atoms_when_clean_eV": -1.33, "largest_move_of_a_slab_atom_Å": 0.74, "wavenumbers_cm-1": "89i 79 95 110 165 197 223 271 280 303 309 496 905 1023 1064 1115 1130 1211 1379 1402 1414 1427 1430 1448 2882 2891 2948 2953 2981 2991", "structure_Å": "C1 0.00 0.00 3.28; H2 0.10 0.54 4.23; H3 -0.86 0.41 2.73; H4 -0.20 -1.06 3.50; N5 1.22 0.15 2.48; C6 2.40 -0.32 3.22; H7 2.32 -1.40 3.46; H8 2.48 0.24 4.17; H9 3.31 -0.16 2.63; Si10 1.18 2.70 1.77; Si(s) 1.11 -0.19 0.69; Si(s) 2.76 1.92 -0.11; Ru(s) 1.81 4.32 -0.02; Ru(s) 0.04 1.98 -0.13"}}, "run_times": ["a search for a fragment's poses with the learned potential PET-MAD (74 atoms): 347 s on 16 vCPUs (AMD EPYC).", "a search for a step's saddles with the learned potential PET-MAD (74 atoms): 1,292 s on 16 vCPUs (Intel Xeon).", "rev-vdW-DF2 search for a saddle and its ends in our DFT code, with the learned potential PET-MAD choosing the steps, 2 runs (74 atoms): 239 to 381 s each on 16 vCPUs (AMD EPYC).", "rev-vdW-DF2 relaxation of a slab in our DFT code (64 atoms): 22 s on 16 vCPUs (AMD EPYC).", "rev-vdW-DF2 single point on a slab in our DFT code, with a search for lower electronic states, 3 runs (64 to 74 atoms): 13 to 148 s each on 16 vCPUs (AMD EPYC).", "r²SCAN+rVV10 single point on a slab in our DFT code, with a search for lower electronic states, 2 runs (64 to 74 atoms): 57 to 93 s each on 16 vCPUs (AMD EPYC).", "optB88-vdW single point on a slab in our DFT code, with a search for lower electronic states, 2 runs (64 to 74 atoms): 25 to 29 s each on 16 vCPUs (AMD EPYC).", "RPBE single point on a slab in our DFT code, with a search for lower electronic states, 2 runs (64 to 74 atoms): 15 to 24 s each on 16 vCPUs (AMD EPYC).", "searches for saddles and their ends with a learned potential, and not DFT (74 atoms): 14 s on one shared H100.", "rev-vdW-DF2 force constants of an adsorbate by finite differences in our DFT code, 2 runs (74 atoms): 257 to 261 s each on 16 vCPUs (AMD EPYC)."]}